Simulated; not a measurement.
{"formula": "NiCuSn4", "space_group": "P4/mmm", "property": "optical response and colour of a metal", "method": {"name": "r²SCAN", "program": "dft", "known_error": "In our tests on 21 metals, its reflectance near 633 nm missed the measured one by 4 percentage points in the median, but by 19 to 28 in copper, TiN and AuAl₂, and in an earlier test by 38 in VN."}, "notes": ["The spectrum is that of independent particles, without local fields or spin–orbit coupling. The free electrons' damping isn't calculated, but taken as 0.1 eV. The transitions between bands are smeared by 0.1 eV, and their lifetimes, which would smooth peaks and dips, are left out.", "A reflectance is a flat surface's at normal incidence, and the colour is that of its mirror reflection in daylight. They and ε are means over polarisations. The film is free-standing and has that mean ε, and the sunlight is AM1.5G. The sphere is far smaller than the wavelength, and a value for a range is a mean over photon energy. The dip is the lowest clear local minimum from 390 to 750 nm, and its place is only rough.", "The lowest plasmon is taken as the first energy at which ε₁ rises through zero with an ε₂ under 2, or under 5 if that zero is sharp. The strongest peak of energy loss can lie far higher. Over 8 eV ε₁ often grazes zero, so the plasmon can be many eV wide, and another zero could have counted. Its energy hasn't been tested against measurement.", "The remaining notes are on the crystal's structure and ground state.", "r²SCAN puts grey tin, the reference for Sn, about 0.1 eV per atom too far below white tin, the metal (against the real difference in Mehl et al., arXiv:2010.07168). So a metal's formation energy can be about 0.1 eV too high for each Sn atom, as our fit to measured intermetallics also finds, with a wide scatter. That changes its energy above the hull only where elemental Sn is a competing phase."], "values": {"unscreened_plasma_energy_of_free_electrons_eV": 6.43, "least_unscreened_plasma_energy_over_polarisations_eV": 6.23, "polarisation_of_plasmon_and_onset": "none, as they are those of the mean ε", "lowest_plasmon_eV": 14.13, "interband_onset_eV": null, "reflectance_percent": {"450 nm": 64, "550 nm": 70, "633 nm": 73, "650 nm": 73}, "permittivity_at_633_nm": {"ε1": -19, "ε2": 27}, "dip_in_reflectance": {"wavelength_nm": 410, "reflectance_percent": 60}, "interband_ε2": {"0.5 eV": 68, "0.75 eV": 35, "1 eV": 29, "1.25 eV": 33, "1.5 eV": 48, "2 eV": 26, "3 eV": 15, "5 eV": 6.0}, "plasmonic_quality_−ε1/ε2_at_633_nm": 0.68, "colour_CIELAB": {"L*": 87, "a*": 0, "b*": 5, "C*": 5}, "sunlight_absorbed_by_an_opaque_piece_percent": 28, "daylight_through_a_10_nm_film_percent": 17, "width_of_hyperbolic_range_eV": 0.0, "absorption_of_a_small_sphere_in_water_um2_per_um3": {"400 to 700 nm": 12, "700 to 1350 nm": 3.3}, "mean_interband_ε2_from_800_to_2500_nm": 38}, "structure": {"cell": {"a": 4.468, "c": 6.337}, "sites": [["Ni", "1a", 0, 0, 0], ["Cu", "1d", 0.5, 0.5, 0.5], ["Sn", "4i", 0, 0.5, 0.2443]], "relaxed_in": "r²SCAN", "starting_structure": "a calculated one from the Alexandria database"}, "ground_state": {"method": "r²SCAN", "program": "dft", "energy_above_hull_meV_per_atom": 69, "magnetic_order": "none"}, "notes_on_the_results": {"notes": ["The free electrons' plasma energy is 6.43 eV (6.2 across c and 6.8 along c). With the transitions between bands, the lowest plasmon lies at 14.13 eV, where the mean ε₁ rises through zero and ε₂, with the free electrons' part, is 0.42.", "Up to 8 eV, the mean ε₂ of the transitions between bands has a local peak of 48 at 1.6 eV. It is already over 1 at 0.3 eV, the lowest energy that is looked at, so no onset is given. A clear window, in which it stays under 1 just above the plasmon, is looked for only where the plasmon lies under 5 eV.", "At 633 nm, depending on the polarisation, it reflects 72% across c and 75% along c, a contrast of 3 points.", "The absorption of a small sphere of it in water has no strong, clear peak between 0.5 and 5 eV, but rises to 81 μm² per μm³ by 5 eV. The sphere's plasmon needs ε₁ near −3.5 and a small ε₂.", "From 1.28 eV to 1.46 eV, ε₁ is negative for one polarisation and positive for another. But to count as hyperbolic it has to be larger in size than ε₂ in both, and no such range is 0.05 eV wide. Within that stretch it comes nearest at 1.36 eV, where ε is −4.6 + 37i across c and 3.6 + 43i along c."]}, "run_times": {"this_property": ["r²SCAN single point with independent-particle optics (6 atoms, 490 k-points, 245-point k-mesh for the optics, 90 bands, k·p interpolation between the k-points): 52 s on 4 vCPUs (AMD EPYC)."]}}